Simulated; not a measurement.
{"formula": "MgV2O6", "space_group": "C2/m", "property": "band gap", "method": {"name": "HSE06, without phonons or spin–orbit coupling, but for the values that name the coupling", "program": "dft"}, "notes": ["HSE06's band edges were sought on its k-mesh, at points where the ground state's bands lie at or near their edges, and where its own levels pointed to a narrower gap. So a place that symmetry doesn't fix is usually taken from those bands, and is only rough.", "Coordinates of k are in the reciprocal axes of the conventional cell.", "The remaining notes are on the crystal's structure and ground state.", "A crystal with this formula and space group has been made, but this one began from another, predicted structure, and needn't have the same arrangement of atoms."], "structure": {"cell": {"a": 10.234, "b": 3.146, "c": 6.967, "beta": 98.91}, "sites": [["Mg", "2a", 0, 0, 0], ["V", "4i", 0.3224, 0, 0.3064], ["O", "4i", 0.1845, 0, 0.1567], ["O", "4i", 0.1591, 0, 0.567], ["O", "4i", 0.444, 0, 0.1694]], "relaxed_in": "r²SCAN+rVV10", "starting_structure": "a calculated one from the Alexandria database"}, "values": {"band_gap_eV": 4.17, "gap_type": "indirect", "valence_top_at": "Γ", "conduction_bottom_at": "near k = (0.29, 0.47, −0.41)", "least_direct_gap_eV": 4.44, "least_direct_gap_at": "near k = (0.18, 0.47, −0.49)", "band_gap_with_spin_orbit_eV": 4.17}, "ground_state": {"method": "r²SCAN+rVV10", "program": "dft", "energy_above_hull_meV_per_atom": 24, "band_gap_eV": 2.99, "magnetic_order": "none"}, "notes_on_the_results": {"notes": ["Spin–orbit coupling doesn't change the gap in r²SCAN on this structure, and so is taken not to change HSE06's.", "The remaining notes are on the crystal's structure and ground state.", "The crystal lies 24 meV per atom above another structure of this formula, one from the Materials Project in space group Pbcn."], "on_the_method": {"known_error": "In our tests on 35 oxides of early transition metals to which it gave over 4 eV, HSE06's gap was always wider than the measured one, mostly an edge of absorption, by 1.0 eV on average."}}, "run_times": {"this_property": ["HSE06 single point with band energies (9 atoms, 96 k-points, bands at 9 k-points): 17 s on 16 vCPUs (AMD EPYC).", "r²SCAN single point, 2 runs (9 atoms): 9 s (96 k-points) and 17 s (384 k-points) on 4 vCPUs (AMD EPYC).", "r²SCAN single point with band energies, 3 runs (9 atoms, 96 k-points): from 6 s (bands at 15 k-points) to 15 s (bands at 157 k-points) on 4 vCPUs (AMD EPYC), summing to 32 s.", "r²SCAN+SOC single point with band energies (9 atoms, 96 k-points, with a search for the band edges over many further k-points): 14 s on 16 vCPUs (AMD EPYC).", "Together these used 12 vCPU-minutes.", "Of these, the runs added for a study of the band edges with spin–orbit coupling (methods run: r²SCAN, r²SCAN+SOC) used 7.6 vCPU-minutes.", "A calculation may also rest on runs that weren't added for it."]}}